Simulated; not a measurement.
{"material": "amorphous Si₇₉Ca₂₁ oxide", "family": "silicate glasses and oxynitrides", "design": {"base": "Si", "second": "Ca", "second_percent": 21, "third": null, "third_percent": 0, "fourth": null, "fourth_percent": 0, "nitrogen": 0}, "nominal_atomic_percent": {"Ca": 7.53, "O": 64.16, "Si": 28.32}, "method": "The learned potential PET-MAD-S 1.6 cooled 6 melts of about 99 atoms (starting temperature 3800 to 4400 K) at 83 to 96 K/ps, with its pressure corrected to DFT's, to 45% of their starting temperature, and then to 300 K in a few ps. r²SCAN+rVV10 then relaxed each glass's atoms and volume at 0 K. Springs kept the hot anions from pairing. So fast a quench leaves more disorder than a real glass has, and the composition may really crystallise or unmix. VASP then calculated the cells in r²SCAN+rVV10 at one k-point, without spin. A cell counts as relaxed if no force is over 0.15 eV/Å. A learned potential proposes how the ions follow a strain or a field, and directions in which it slides are pinned. That can leave one cell's modulus a fifth too high. The moduli are Voigt's averages, an upper bound. Neighbours are counted within 1.32 times the cation's usual distance to its three nearest anions, and their means are over the cations. The mean bond length averages each kind of bond's median. The formation energy is from the elements' crystals and molecules, whose runs had their own cutoff and k-meshes, with no correction. The electrons' responses are plain r²SCAN's. The spectrum is of independent electrons on a finer mesh, with the empty bands raised by HSE06's shift. Tauc's line is fitted where α is 30,000 to 200,000 per cm, and no gap is given where it ends well below the cells' lowest transitions. The index is at 633 nm, from ε∞ in a finite field, with that spectrum's dispersion.", "check_against_measurements": {"summary": "Against measurements on dense films and bulk glasses of oxides and oxynitrides, this method's mean error, and its root-mean-square error in a change, were: density 1% low and 5% (45 cases); Young's modulus 18% low and 21% (29 cases); index 1% high and 3% (34 cases); dielectric constant κ 3% low and 37% (76 cases); Tauc gap 13% low and 23% (31 cases, and 1 with no value). Over amorphous materials of all sorts, they were 1% high and 2% for 50 bond lengths, and 1% high and 13% for 53 coordination numbers. No formation energy or thermal conductivity was compared.", "properties": {"density": {"bar": "met", "least_change_taken_as_resolved": "12%"}, "Young's modulus": {"bar": "missed, with an error in a change of 21% (23% among films), against a bar of 11% and 64% for predicting no change", "least_change_taken_as_resolved": "26%"}, "refractive index": {"bar": "missed, with an error in a change of 4.1% among films, against a bar of 3.5% and 19% for predicting no change", "least_change_taken_as_resolved": "7%"}, "dielectric constant κ": {"bar": "missed, with an error in a change of 37% (45% among films), against a bar of 15% and 90% for predicting no change", "least_change_taken_as_resolved": "57%"}, "Tauc gap": {"bar": "missed, with an error in a change of 23%, against a bar of 9% and 39% for predicting no change", "least_change_taken_as_resolved": "26%"}, "mean bond length": {"bar": "missed, with an error in a change of 2.7% among films, against a bar of 2% and 22% for predicting no change", "least_change_taken_as_resolved": "4%"}, "mean coordination number": {"bar": "missed, with an error in a change of 13% (15% among films), against a bar of 10% and 69% for predicting no change", "least_change_taken_as_resolved": "17%"}}}, "density_g_per_cm3": {"mean": 2.431, "standard_error": 0.03, "cells": 6}, "youngs_modulus_gpa": {"mean": 64.863, "standard_error": 2.987, "cells": 5}, "refractive_index": {"mean": 1.531, "standard_error": 0.006, "cells": 4}, "static_dielectric_constant": {"mean": 5.722, "standard_error": 0.244, "cells": 4}, "tauc_gap_ev": {"mean": 6.977, "standard_error": 0.11, "cells": 4}, "mean_coordination": {"mean": 4.357, "standard_error": 0.028, "cells": 6}, "mean_bond_length_angstrom": {"mean": 1.828, "standard_error": 0.006, "cells": 6}, "formation_energy_ev_per_atom": {"mean": -3.049, "standard_error": 0.007, "cells": 6}, "reuss_lower_bound_on_youngs_modulus_gpa": 59.017, "neighbours": {"Ca": {"O": {"number": 5.644, "median_distance_angstrom": 2.368}}, "O": {"Ca": {"number": 0.667, "median_distance_angstrom": 2.368}, "Si": {"number": 1.769, "median_distance_angstrom": 1.625}}, "Si": {"O": {"number": 4.012, "median_distance_angstrom": 1.625}}}, "spectrum": {"note": "Near and below the gap it includes the defect states that so fast a quench leaves.", "photon_energy_ev": [6.0, 6.5, 7.0, 7.5, 8.0, 8.5, 9.0, 9.5, 10.0], "epsilon_2": [0.002, 0.017, 0.045, 0.108, 0.219, 0.462, 0.841, 1.235, 1.549]}, "notes_on_the_results": {"remarks": ["Cell 1 gave no elastic constants. They came out unstable, which this method's noise can cause.", "HSE06's highest filled and lowest empty levels at Γ, which may be a defect's, lie 5.86, 6.00, 5.70, 6.12 eV apart in the cells. It puts the six levels on each side of the gap 1.19 eV further apart, on average, than r²SCAN does.", "Tauc's line is fitted to the cells' mean r²SCAN spectrum of independent electrons, raised by that much, where α is 30,000 to 200,000 cm⁻¹. α first reaches 10,000 cm⁻¹ at 7.05 eV and 100,000 cm⁻¹ at 8.45 eV.", "The cells' own indices are 1.534, 1.522, 1.522, 1.547, and those cells' mean density is 2.455 g/cm³."]}, "run_times": ["melt and quench on the learned potential PET-MAD-S 1.6 (with VASP's single points, to correct its pressure), 6 runs (98 to 100 atoms): 5,579 to 7,025 s each on 4 vCPUs (AMD EPYC).", "r²SCAN+rVV10 relaxation in VASP, 6 runs (98 to 100 atoms): 302 to 775 s each on 16 vCPUs (AMD EPYC, Intel Xeon).", "r²SCAN response to a field in VASP, 4 runs (98 to 100 atoms): 1,604 to 2,523 s each on 16 vCPUs (AMD EPYC, Intel Xeon).", "r²SCAN+rVV10 force constants in VASP, 4 runs (98 to 100 atoms): 427 to 807 s each on 16 vCPUs (AMD EPYC, Intel Xeon).", "r²SCAN+rVV10 elastic constants in VASP, with no result: 1,129 s on 16 vCPUs (AMD EPYC).", "HSE06 levels in VASP, 4 runs (98 to 100 atoms): 135 to 152 s each on 16 vCPUs (AMD EPYC, Intel Xeon).", "r²SCAN optical spectrum in VASP, 4 runs (98 to 100 atoms): 408 to 757 s each on 16 vCPUs (AMD EPYC).", "r²SCAN response to a field in VASP (again, by damped steps, as the Born charges had missed their sum rule) (100 atoms): 3,127 s on 16 vCPUs (AMD EPYC).", "r²SCAN+rVV10 elastic constants in VASP, 5 runs (98 to 100 atoms): 879 to 1,161 s each on 16 vCPUs (AMD EPYC, Intel Xeon)."]}